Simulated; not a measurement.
{"series": "A molecule breaks one of its bonds on a bare surface (the surface: bare Ni(111))", "what_changes": "the etchant", "about": "These values are gathered from the members' own records, and the series may have further members that aren't given here. A pair of members is compared in the methods that have both. The methods disagree on it if two put it in opposite orders, each by more than any stated margin, and it's otherwise too close to tell if one is within that margin. Signs are counted likewise. A percentage is null where the mean size is within the margin. Agreement between methods doesn't show that they're right.", "quantities": [{"quantity": "the barrier from the lowest earlier minimum on the surface to the saddle, in eV", "methods_and_checks": ["Plane-wave PAW DFT on slabs in the DFT code, with no zero-point terms. A learned potential proposed the structures, r²SCAN+rVV10 converged them, and any other method is a single point on those. This sort of step hasn't been checked against measurements. Where 17 saddles from the same search were set against experiments, mostly for small molecules on silicon and metals, r²SCAN+rVV10's energy from the gas was off by 0.38 eV on average (70% of their mean size), and too low in 16. In a related check of 14 measured bonds of H, O, Cl and I atoms to metals, r²SCAN+rVV10 overbound by a mean 12% (28% in the four with a halogen), where RPBE erred by 5%. The methods' agreement is therefore also counted without them."], "members": [{"member": "CCl₄", "note": "A path with no barrier was found. "}, {"member": "CF₄", "r²SCAN+rVV10": 1.71, "rev-vdW-DF2": 1.68, "RPBE": 1.85}, {"member": "CHF₃", "r²SCAN+rVV10": 1.52, "rev-vdW-DF2": 1.56, "RPBE": 1.74}, {"member": "CH₃Cl", "r²SCAN+rVV10": 0.49, "rev-vdW-DF2": 0.51, "RPBE": 0.62}, {"member": "CH₃F", "r²SCAN+rVV10": 1.16, "rev-vdW-DF2": 1.19, "RPBE": 1.26}, {"member": "ClF₃", "note": "A path with no barrier was found."}, {"member": "Cl₂", "note": "A path with no barrier was found."}, {"member": "HBr", "note": "A path with no barrier was found."}, {"member": "HCl", "note": "A path with no barrier was found."}, {"member": "HF", "r²SCAN+rVV10": 0.48, "rev-vdW-DF2": 0.51, "RPBE": 0.63}, {"member": "NF₃", "note": "Its own record lists a doubt.", "r²SCAN+rVV10": 0.06, "rev-vdW-DF2": 0.02, "RPBE": 0.08}, {"member": "SF₆", "note": "Its own record lists a doubt. Its path leads to 3 F (each on 1 Ni) + SF₃ (near the surface, with no covalent bond to it), in a form 2.61 eV above the lowest product found in r²SCAN+rVV10. The barrier to that one wasn't calculated.", "r²SCAN+rVV10": 0.35, "rev-vdW-DF2": 0.31, "RPBE": 0.62}, {"member": "XeF₂", "note": "A path with no barrier was found."}], "agreement": {"margin": 0.03, "rev-vdW-DF2 against r²SCAN+rVV10": {"on_each_member's_sign": {"agree": 6, "disagree": 0, "too_close_to_tell": 1}, "on_each_pair's_order": {"agree": 20, "disagree": 0, "too_close_to_tell": 1}, "mean_difference": 0.00143, "mean_absolute_difference_as_percent_of_the_mean_size": 4.0, "mean_absolute_difference_in_changes_between_members_as_percent_of_their_mean_size": 5.5}, "RPBE against r²SCAN+rVV10": {"on_each_member's_sign": {"agree": 7, "disagree": 0}, "on_each_pair's_order": {"agree": 18, "disagree": 0, "too_close_to_tell": 3}, "mean_difference": 0.147, "mean_absolute_difference_as_percent_of_the_mean_size": 17.9, "mean_absolute_difference_in_changes_between_members_as_percent_of_their_mean_size": 12.7}}}, {"quantity": "the largest rise on the whole way from the reactants to the products, any desorption included, in eV", "methods_and_checks": ["Plane-wave PAW DFT on slabs in the DFT code, with no zero-point terms. A learned potential proposed the structures, r²SCAN+rVV10 converged them, and any other method is a single point on those. This sort of step hasn't been checked against measurements. Where 17 saddles from the same search were set against experiments, mostly for small molecules on silicon and metals, r²SCAN+rVV10's energy from the gas was off by 0.38 eV on average (70% of their mean size), and too low in 16. In a related check of 14 measured bonds of H, O, Cl and I atoms to metals, r²SCAN+rVV10 overbound by a mean 12% (28% in the four with a halogen), where RPBE erred by 5%. The methods' agreement is therefore also counted without them."], "members": [{"member": "CCl₄", "note": "No saddle was found. ", "r²SCAN+rVV10": 0.0}, {"member": "CF₄", "r²SCAN+rVV10": 1.71, "rev-vdW-DF2": 1.68, "RPBE": 2.02}, {"member": "CHF₃", "r²SCAN+rVV10": 1.52, "rev-vdW-DF2": 1.56, "RPBE": 1.97}, {"member": "CH₃Cl", "r²SCAN+rVV10": 0.49, "rev-vdW-DF2": 0.51, "RPBE": 0.8}, {"member": "CH₃F", "r²SCAN+rVV10": 1.16, "rev-vdW-DF2": 1.19, "RPBE": 1.51}, {"member": "ClF₃", "note": "No saddle was found. Its own record lists a doubt.", "r²SCAN+rVV10": 0.0}, {"member": "Cl₂", "note": "No saddle was found.", "r²SCAN+rVV10": 0.0}, {"member": "HBr", "note": "No saddle was found.", "r²SCAN+rVV10": 0.0}, {"member": "HCl", "note": "No saddle was found.", "r²SCAN+rVV10": 0.0}, {"member": "HF", "r²SCAN+rVV10": 0.48, "rev-vdW-DF2": 0.51, "RPBE": 0.76}, {"member": "NF₃", "note": "Its own record lists a doubt.", "r²SCAN+rVV10": 0.06, "rev-vdW-DF2": 0.02, "RPBE": 0.5}, {"member": "SF₆", "note": "Its own record lists a doubt. Its path leads to 3 F (each on 1 Ni) + SF₃ (near the surface, with no covalent bond to it), in a form 2.61 eV above the lowest product found in r²SCAN+rVV10. The barrier to that one wasn't calculated.", "r²SCAN+rVV10": 0.35, "rev-vdW-DF2": 0.31, "RPBE": 0.82}, {"member": "XeF₂", "note": "No saddle was found.", "r²SCAN+rVV10": 0.0}], "agreement": {"margin": 0.03, "rev-vdW-DF2 against r²SCAN+rVV10": {"on_each_member's_sign": {"agree": 6, "disagree": 0, "too_close_to_tell": 1}, "on_each_pair's_order": {"agree": 20, "disagree": 0, "too_close_to_tell": 1}, "mean_difference": 0.00143, "mean_absolute_difference_as_percent_of_the_mean_size": 4.0, "mean_absolute_difference_in_changes_between_members_as_percent_of_their_mean_size": 5.5}, "RPBE against r²SCAN+rVV10": {"on_each_member's_sign": {"agree": 7, "disagree": 0}, "on_each_pair's_order": {"agree": 18, "disagree": 1, "too_close_to_tell": 2}, "mean_difference": 0.373, "mean_absolute_difference_as_percent_of_the_mean_size": 45.2, "mean_absolute_difference_in_changes_between_members_as_percent_of_their_mean_size": 12.3}}}, {"quantity": "the saddle's energy from the gas, in eV", "methods_and_checks": ["Plane-wave PAW DFT on slabs in the DFT code, with no zero-point terms. A learned potential proposed the structures, r²SCAN+rVV10 converged them, and any other method is a single point on those. This sort of step hasn't been checked against measurements. Where 17 saddles from the same search were set against experiments, mostly for small molecules on silicon and metals, r²SCAN+rVV10's energy from the gas was off by 0.38 eV on average (70% of their mean size), and too low in 16. In a related check of 14 measured bonds of H, O, Cl and I atoms to metals, r²SCAN+rVV10 overbound by a mean 12% (28% in the four with a halogen), where RPBE erred by 5%. The methods' agreement is therefore also counted without them."], "members": [{"member": "CCl₄", "note": "A path with no barrier was found. "}, {"member": "CF₄", "r²SCAN+rVV10": 1.48, "rev-vdW-DF2": 1.55, "RPBE": 2.02}, {"member": "CHF₃", "r²SCAN+rVV10": 1.27, "rev-vdW-DF2": 1.43, "RPBE": 1.97}, {"member": "CH₃Cl", "r²SCAN+rVV10": -0.1, "rev-vdW-DF2": 0.05, "RPBE": 0.8}, {"member": "CH₃F", "r²SCAN+rVV10": 0.82, "rev-vdW-DF2": 1.01, "RPBE": 1.51}, {"member": "ClF₃", "note": "A path with no barrier was found."}, {"member": "Cl₂", "note": "A path with no barrier was found."}, {"member": "HBr", "note": "A path with no barrier was found."}, {"member": "HCl", "note": "A path with no barrier was found."}, {"member": "HF", "r²SCAN+rVV10": 0.22, "rev-vdW-DF2": 0.39, "RPBE": 0.76}, {"member": "NF₃", "note": "Its own record lists a doubt.", "r²SCAN+rVV10": -0.37, "rev-vdW-DF2": -0.24, "RPBE": 0.5}, {"member": "SF₆", "note": "Its own record lists a doubt. Its path leads to 3 F (each on 1 Ni) + SF₃ (near the surface, with no covalent bond to it), in a form 2.61 eV above the lowest product found in r²SCAN+rVV10. The barrier to that one wasn't calculated.", "r²SCAN+rVV10": 0.06, "rev-vdW-DF2": 0.14, "RPBE": 0.82}, {"member": "XeF₂", "note": "A path with no barrier was found."}], "agreement": {"margin": 0.03, "rev-vdW-DF2 against r²SCAN+rVV10": {"on_each_member's_sign": {"agree": 6, "disagree": 1}, "on_each_pair's_order": {"agree": 21, "disagree": 0}, "mean_difference": 0.136, "mean_absolute_difference_as_percent_of_the_mean_size": 22.0, "mean_absolute_difference_in_changes_between_members_as_percent_of_their_mean_size": 6.3}, "RPBE against r²SCAN+rVV10": {"on_each_member's_sign": {"agree": 5, "disagree": 2}, "on_each_pair's_order": {"agree": 18, "disagree": 2, "too_close_to_tell": 1}, "mean_difference": 0.714, "mean_absolute_difference_as_percent_of_the_mean_size": 115.7, "mean_absolute_difference_in_changes_between_members_as_percent_of_their_mean_size": 20.0}}}, {"quantity": "the adsorption energy, in eV", "methods_and_checks": ["Plane-wave PAW DFT on slabs in the DFT code, with no zero-point terms. A learned potential proposed the structures, r²SCAN+rVV10 converged them, and any other method is a single point on those. This sort of step hasn't been checked against measurements. Where 17 saddles from the same search were set against experiments, mostly for small molecules on silicon and metals, r²SCAN+rVV10's energy from the gas was off by 0.38 eV on average (70% of their mean size), and too low in 16. In a related check of 14 measured bonds of H, O, Cl and I atoms to metals, r²SCAN+rVV10 overbound by a mean 12% (28% in the four with a halogen), where RPBE erred by 5%. The methods' agreement is therefore also counted without them."], "members": [{"member": "CCl₄", "r²SCAN+rVV10": -1.0, "rev-vdW-DF2": -0.67, "RPBE": 0.72}, {"member": "CF₄", "r²SCAN+rVV10": -0.23, "rev-vdW-DF2": -0.13, "RPBE": 0.17}, {"member": "CHF₃", "r²SCAN+rVV10": -0.25, "rev-vdW-DF2": -0.13, "RPBE": 0.23}, {"member": "CH₃Cl", "r²SCAN+rVV10": -0.59, "rev-vdW-DF2": -0.47, "RPBE": 0.18}, {"member": "CH₃F", "r²SCAN+rVV10": -0.34, "rev-vdW-DF2": -0.18, "RPBE": 0.25}, {"member": "HF", "r²SCAN+rVV10": -0.26, "rev-vdW-DF2": -0.12, "RPBE": 0.13}, {"member": "NF₃", "note": "Its own record lists a doubt.", "r²SCAN+rVV10": -0.44, "rev-vdW-DF2": -0.26, "RPBE": 0.42}, {"member": "SF₆", "note": "Its own record lists a doubt.", "r²SCAN+rVV10": -0.28, "rev-vdW-DF2": -0.18, "RPBE": 0.2}], "agreement": {"margin": 0.03, "rev-vdW-DF2 against r²SCAN+rVV10": {"on_each_member's_sign": {"agree": 8, "disagree": 0}, "on_each_pair's_order": {"agree": 22, "disagree": 0, "too_close_to_tell": 6}, "mean_difference": 0.156, "mean_absolute_difference_as_percent_of_the_mean_size": 36.9, "mean_absolute_difference_in_changes_between_members_as_percent_of_their_mean_size": 28.0}, "RPBE against r²SCAN+rVV10": {"on_each_member's_sign": {"agree": 0, "disagree": 8}, "on_each_pair's_order": {"agree": 3, "disagree": 16, "too_close_to_tell": 9}, "mean_difference": 0.711, "mean_absolute_difference_as_percent_of_the_mean_size": 167.8, "mean_absolute_difference_in_changes_between_members_as_percent_of_their_mean_size": 163.7}}}, {"quantity": "the reaction energy, in eV", "methods_and_checks": ["Plane-wave PAW DFT on slabs in the DFT code, with no zero-point terms. A learned potential proposed the structures, r²SCAN+rVV10 converged them, and any other method is a single point on those. This sort of step hasn't been checked against measurements. Where 17 saddles from the same search were set against experiments, mostly for small molecules on silicon and metals, r²SCAN+rVV10's energy from the gas was off by 0.38 eV on average (70% of their mean size), and too low in 16. In a related check of 14 measured bonds of H, O, Cl and I atoms to metals, r²SCAN+rVV10 overbound by a mean 12% (28% in the four with a halogen), where RPBE erred by 5%. The methods' agreement is therefore also counted without them. A member's note names its product. In a plain one just one of the gas's bonds has parted, no halogen has taken the site of one of the surface's anions, and no two of those have bonded. A product that has reacted further can lie far lower, and so doesn't compare with plain ones."], "members": [{"member": "CCl₄", "note": "Its path ends as CCl₃ (on 3 Ni) + Cl (on 3 Ni), where the CCl₃ is held only through its Cl, with no bond from its C to the surface. It's to the lowest product found, which is at another bond or site than the path. The path's own is -2.61 eV in r²SCAN+rVV10. The lowest product found with no other bond of the gas parted is another form of CCl₃ (on 3 Ni) + Cl (on 3 Ni).", "r²SCAN+rVV10": -3.5, "rev-vdW-DF2": -2.72, "RPBE": -1.12}, {"member": "CF₄", "note": "Its path ends as CF₃ (on 1 Ni) + F (on 3 Ni). It's to the lowest product found, which is at another bond or site than the path. The path's own is -0.81 eV in r²SCAN+rVV10. The lowest product found with no other bond of the gas parted is another form of CF₃ (on 1 Ni) + F (on 3 Ni).", "r²SCAN+rVV10": -0.89, "rev-vdW-DF2": -0.24, "RPBE": 0.62}, {"member": "CHF₃", "note": "Its path ends as CHF₂ (on 1 Ni) + F (on 3 Ni). It's to the lowest product found, which is at another bond or site than the path. The path's own is -0.58 eV in r²SCAN+rVV10. The lowest product found with no other bond of the gas parted is another form of CHF₂ (on 1 Ni) + F (on 3 Ni).", "r²SCAN+rVV10": -0.74, "rev-vdW-DF2": -0.11, "RPBE": 0.73}, {"member": "CH₃Cl", "note": "Its path ends as CH₃ (on 3 Ni) + Cl (on 3 Ni).", "r²SCAN+rVV10": -2.39, "rev-vdW-DF2": -1.87, "RPBE": -0.82}, {"member": "CH₃F", "note": "Its path ends as CH₃ (on 3 Ni) + F (on 3 Ni).", "r²SCAN+rVV10": -1.64, "rev-vdW-DF2": -0.98, "RPBE": -0.16}, {"member": "ClF₃", "note": "Its own record lists a doubt. The value isn't for a plain product, since three of the gas's bonds have parted. A separate search gave no usable product with just one of the gas's bonds parted. Its path ends as Cl (on 3 Ni) + 3 F (each on 3 Ni).", "r²SCAN+rVV10": -10.41, "rev-vdW-DF2": -8.22, "RPBE": -7.05}, {"member": "Cl₂", "note": "Its path ends as 2 Cl (each on 3 Ni).", "r²SCAN+rVV10": -5.24, "rev-vdW-DF2": -4.38, "RPBE": -3.42}, {"member": "HBr", "note": "Its path ends as Br (on 3 Ni) + H (on 3 Ni).", "r²SCAN+rVV10": -2.47, "rev-vdW-DF2": -2.1, "RPBE": -1.4}, {"member": "HCl", "note": "Its path ends as Cl (on 3 Ni) + H (on 3 Ni). It's to the lowest product found, which is at another bond or site than the path. The path's own is -2.16 eV in r²SCAN+rVV10. The lowest product found is another form of Cl (on 3 Ni) + H (on 3 Ni).", "r²SCAN+rVV10": -2.25, "rev-vdW-DF2": -1.85, "RPBE": -1.16}, {"member": "HF", "note": "Its path ends as F (on 3 Ni) + H (on 3 Ni).", "r²SCAN+rVV10": -1.19, "rev-vdW-DF2": -0.64, "RPBE": -0.14}, {"member": "NF₃", "note": "Its own record lists a doubt. The value isn't for a plain product, since two of the gas's bonds have parted. A separate search gave no usable product with just one of the gas's bonds parted. Its path ends as 2 F (each on 3 Ni) + NF (on 3 Ni). It's to the lowest product found, which is at another bond or site than the path. The path's own is -6.03 eV in r²SCAN+rVV10. The lowest product found with the same fragments as the path's end is another form of 2 F (each on 3 Ni) + NF (on 3 Ni). DFT also met a lower product, in which more of the gas's bonds have parted, for a reaction energy of -8.43 eV in r²SCAN+rVV10.", "r²SCAN+rVV10": -6.12, "rev-vdW-DF2": -5.06, "RPBE": -3.98}, {"member": "SF₆", "note": "Its own record lists a doubt. The value isn't for a plain product, since three of the gas's bonds have parted. A separate search gave no usable product with just one of the gas's bonds parted. Its path ends as 3 F (each on 1 Ni) + SF₃ (near the surface, with no covalent bond to it), where the SF₃ is held as a cation, with a Bader charge of +0.7. It's to the lowest product found, which is at another bond or site than the path. The path's own is -2.27 eV in r²SCAN+rVV10. The lowest product found with the same fragments as the path's end is 3 F (each on 3 Ni) + SF₃ (on 4 Ni).", "r²SCAN+rVV10": -4.88, "rev-vdW-DF2": -3.37, "RPBE": -2.01}, {"member": "XeF₂", "note": "Its path ends as F (on 3 Ni) + XeF (on 2 Ni).", "r²SCAN+rVV10": -2.68, "rev-vdW-DF2": -1.99, "RPBE": -1.27}], "agreement": {"margin": 0.03, "rev-vdW-DF2 against r²SCAN+rVV10": {"on_each_member's_sign": {"agree": 13, "disagree": 0}, "on_each_pair's_order": {"agree": 76, "disagree": 1, "too_close_to_tell": 1}, "mean_difference": 0.836, "mean_absolute_difference_as_percent_of_the_mean_size": 24.5, "mean_absolute_difference_in_changes_between_members_as_percent_of_their_mean_size": 17.6}, "RPBE against r²SCAN+rVV10": {"on_each_member's_sign": {"agree": 11, "disagree": 2}, "on_each_pair's_order": {"agree": 72, "disagree": 5, "too_close_to_tell": 1}, "mean_difference": 1.79, "mean_absolute_difference_as_percent_of_the_mean_size": 52.3, "mean_absolute_difference_in_changes_between_members_as_percent_of_their_mean_size": 27.5}}}]}